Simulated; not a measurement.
{"material": "amorphous Mg₀.₈Al₀.₂O₀.₆₇N₀.₂₉ on GaN", "family": "amorphous insulators on GaN and silicon carbide", "design": {"channel": "GaN", "host": "Mg", "guest": "Al", "share": 0.2, "nitrogen": 0.3}, "what": "one periodic stack of amorphous Mg₀.₈Al₀.₂O₀.₆₇N₀.₂₉ and GaN(0001), with two interfaces", "formula": "Al15Ga120Mg59H18N143O56", "method": "Quenched from the melt with the learned potential PET-MAD, and partly relaxed in r²SCAN with the channel's inner planes held. The barriers use this stack's line-up, HSE06 edges for the channel, and dielectric-dependent PBE0 edges for the vibrating glass. The channel is two mirrored halves, whose backs are capped with hydrogen and face each other across a gap.", "check_against_measurements": {"summary": "Barriers for holes were compared with 18 photoemission values from three groups, mostly of simple oxides on GaN. A change of insulator within one group's values was 0.63 eV off, against 1.03 eV for predicting no change, but among the metal oxides alone it was hardly better than predicting no change. Barriers for electrons failed the same check (1.6 eV off, no better than no change), and oxynitrides, the interface's own dipole and the other properties are unchecked.", "properties": {"barrier for holes": {"bar": "missed, with an error in a change of 0.63 eV, where 0.5 was allowed and predicting no change gives 1.03", "least_change_taken_as_resolved": "0.65 eV"}}, "failed": {"barrier for electrons": "an error in a change of 1.63 eV, against a bar of 0.50 and 1.60 for predicting no change"}}, "known_limit": "Against 12 measured cases on GaN and SiC, ten of this method's conduction edges were within about 0.8 eV, as often high as low. MgO's was about 3 eV too low, and that of an oxide of Al and Ti 1.5 eV too high. So a change in the barrier for electrons between insulators was no better than predicting none.", "caveats": ["By our own rule, a cell is partly crystallised if its cations' strongest Bragg peak is over half a perfect crystal's. Glassy ones have 0.15 to 0.4 of it, and some lie between.", "The hybrid's gaps of these glasses can miss those of real films by about 2 eV either way. Silica's is 9.9 eV against a measured 8.9 (Afanas'ev and Stesmans, 2000), and MgO's barriers on GaN are 2.3 eV for holes and 0.1 for electrons, against a measured 1.2 and 2.8 (Supardan and colleagues, 2019)."], "why_null": "On GaN, this method put the conduction edge about 3 eV too low for MgO, and 1.5 eV too high for an oxide of Al and Ti, so it gives no barrier for electrons for insulators like those.", "against_photoemission": "This very pair wasn't compared. In the check's MgO on GaN, the insulator's conduction edge over the channel's valence edge is 2.91 eV below one group's measured value, and the barrier for holes is 1.12 eV above one group's measured value. Nitrogen moves the valence edge, and this design may miss by another amount.", "quench_ps": 13.8, "partly_crystallised": false, "strongest_bragg_peak_of_the_cations": 0.328, "barriers_ev": {"electrons": null, "holes": -0.024}, "r2scan_gap_at_one_k_point_ev": 0.117, "largest_force_left_ev_angstrom": 0.452, "structure_from_learned_potential": {"lattice_angstrom": [[9.567, 5.524, 0.0], [-9.567, 5.524, 0.0], [0.0, 0.0, 48.243]], "sites_fractional": [["Ga", 0.9994, 0.5054, 0.5824], ["Ga", 0.1686, 0.8385, 0.5815], ["Ga", 0.0015, 0.0054, 0.5809], ["Ga", 0.1686, 0.3383, 0.5734], ["Ga", 0.3366, 0.6717, 0.5803], ["Ga", 0.338, 0.1688, 0.5731], ["Ga", 0.4992, 0.5028, 0.5838], ["Ga", 0.67, 0.8336, 0.5831], ["Ga", 0.4998, 0.9993, 0.585], ["Ga", 0.6671, 0.3383, 0.582], ["Ga", 0.8355, 0.6748, 0.5816], ["Ga", 0.8316, 0.1668, 0.5822], ["N", 0.166, 0.6675, 0.5679], ["N", 0.3377, 0.0027, 0.567], ["N", 0.1701, 0.1711, 0.5672], ["N", 0.3347, 0.504, 0.5673], ["N", 0.5051, 0.8371, 0.5685], ["N", 0.5024, 0.338, 0.5676], ["N", 0.6662, 0.6672, 0.5683], ["N", 0.8346, 0.0035, 0.5686], ["N", 0.6666, 0.1693, 0.5696], ["N", 0.8339, 0.5047, 0.5688], ["N", 0.0013, 0.8401, 0.5679], ["N", 0.9989, 0.3355, 0.569], ["Ga", 0.1665, 0.6665, 0.5278], ["Ga", 0.3343, 0.9976, 0.5267], ["Ga", 0.1653, 0.1652, 0.5256], ["Ga", 0.3364, 0.5031, 0.5266], ["Ga", 0.5019, 0.8347, 0.5283], ["Ga", 0.503, 0.3366, 0.5269], ["Ga", 0.6671, 0.6676, 0.5282], ["Ga", 0.8323, 0.9997, 0.528], ["Ga", 0.6655, 0.1661, 0.5287], ["Ga", 0.8335, 0.5011, 0.5281], ["Ga", 1.0, 0.8334, 0.5277], ["Ga", 0.9971, 0.3336, 0.5271], ["N", 0.0, 0.5, 0.5145], ["N", 0.1667, 0.8333, 0.5145], ["N", 0.0, 0.0, 0.5145], ["N", 0.1667, 0.3333, 0.5145], ["N", 0.3333, 0.6667, 0.5145], ["N", 0.3333, 0.1667, 0.5145], ["N", 0.5, 0.5, 0.5145], ["N", 0.6667, 0.8333, 0.5145], ["N", 0.5, 0.0, 0.5145], ["N", 0.6667, 0.3333, 0.5145], ["N", 0.8333, 0.6667, 0.5145], ["N", 0.8333, 0.1667, 0.5145], ["Ga", 0.0, 0.5, 0.4739], ["Ga", 0.1667, 0.8333, 0.4739], ["Ga", 0.0, 0.0, 0.4739], ["Ga", 0.1667, 0.3333, 0.4739], ["Ga", 0.3333, 0.6667, 0.4739], ["Ga", 0.3333, 0.1667, 0.4739], ["Ga", 0.5, 0.5, 0.4739], ["Ga", 0.6667, 0.8333, 0.4739], ["Ga", 0.5, 0.0, 0.4739], ["Ga", 0.6667, 0.3333, 0.4739], ["Ga", 0.8333, 0.6667, 0.4739], ["Ga", 0.8333, 0.1667, 0.4739], ["N", 0.1667, 0.6667, 0.4606], ["N", 0.3333, 1.0, 0.4606], ["N", 0.1667, 0.1667, 0.4606], ["N", 0.3333, 0.5, 0.4606], ["N", 0.5, 0.8333, 0.4606], ["N", 0.5, 0.3333, 0.4606], ["N", 0.6667, 0.6667, 0.4606], ["N", 0.8333, 1.0, 0.4606], ["N", 0.6667, 0.1667, 0.4606], ["N", 0.8333, 0.5, 0.4606], ["N", 0.0, 0.8333, 0.4606], ["N", 1.0, 0.3333, 0.4606], ["Ga", 0.1667, 0.6667, 0.4201], ["Ga", 0.3333, 1.0, 0.4201], ["Ga", 0.1667, 0.1667, 0.4201], ["Ga", 0.3333, 0.5, 0.4201], ["Ga", 0.5, 0.8333, 0.4201], ["Ga", 0.5, 0.3333, 0.4201], ["Ga", 0.6667, 0.6667, 0.4201], ["Ga", 0.8333, 1.0, 0.4201], ["Ga", 0.6667, 0.1667, 0.4201], ["Ga", 0.8333, 0.5, 0.4201], ["Ga", 0.0, 0.8333, 0.4201], ["Ga", 1.0, 0.3333, 0.4201], ["N", 0.0, 0.5, 0.4068], ["N", 0.1667, 0.8333, 0.4068], ["N", 0.0, 0.0, 0.4068], ["N", 0.1667, 0.3333, 0.4068], ["N", 0.3333, 0.6667, 0.4068], ["N", 0.3333, 0.1667, 0.4068], ["N", 0.5, 0.5, 0.4068], ["N", 0.6667, 0.8333, 0.4068], ["N", 0.5, 0.0, 0.4068], ["N", 0.6667, 0.3333, 0.4068], ["N", 0.8333, 0.6667, 0.4068], ["N", 0.8333, 0.1667, 0.4068], ["Ga", 0.0, 0.5, 0.3662], ["Ga", 0.1667, 0.8333, 0.3662], ["Ga", 0.0, 0.0, 0.3662], ["Ga", 0.1667, 0.3333, 0.3662], ["Ga", 0.3333, 0.6667, 0.3662], ["Ga", 0.3333, 0.1667, 0.3662], ["Ga", 0.5, 0.5, 0.3662], ["Ga", 0.6667, 0.8333, 0.3662], ["Ga", 0.5, 0.0, 0.3662], ["Ga", 0.6667, 0.3333, 0.3662], ["Ga", 0.8333, 0.6667, 0.3662], ["Ga", 0.8333, 0.1667, 0.3662], ["N", 0.1667, 0.6667, 0.353], ["N", 0.3333, 1.0, 0.353], ["N", 0.1667, 0.1667, 0.353], ["N", 0.3333, 0.5, 0.353], ["N", 0.5, 0.8333, 0.353], ["N", 0.5, 0.3333, 0.353], ["N", 0.6667, 0.6667, 0.353], ["N", 0.8333, 1.0, 0.353], ["N", 0.6667, 0.1667, 0.353], ["N", 0.8333, 0.5, 0.353], ["N", 0.0, 0.8333, 0.353], ["N", 1.0, 0.3333, 0.353], ["H", 0.3333, 1.0, 0.3318], ["H", 0.1667, 0.1667, 0.3318], ["H", 0.3333, 0.5, 0.3318], ["H", 0.5, 0.8333, 0.3318], ["H", 0.6667, 0.6667, 0.3318], ["H", 0.6667, 0.1667, 0.3318], ["H", 0.8333, 0.5, 0.3318], ["H", 0.0, 0.8333, 0.3318], ["H", 1.0, 0.3333, 0.3318], ["Ga", 0.9944, 0.5003, 0.9956], ["Ga", 0.1679, 0.8303, 0.9981], ["Ga", 0.0012, 0.9993, 0.0019], ["Ga", 0.163, 0.3311, 0.0024], ["Ga", 0.3238, 0.6598, 0.0024], ["Ga", 0.3336, 0.1679, 0.9994], ["Ga", 0.4966, 0.4981, 0.0013], ["Ga", 0.6534, 0.8239, 0.0009], ["Ga", 0.4986, 0.0005, 0.0025], ["Ga", 0.6667, 0.3313, 0.9996], ["Ga", 0.8329, 0.6791, 0.9966], ["Ga", 0.8333, 0.162, 0.9982], ["N", 0.1577, 0.6616, 0.0131], ["N", 0.331, 0.0004, 0.013], ["N", 0.1679, 0.1665, 0.0137], ["N", 0.3289, 0.4968, 0.0147], ["N", 0.4927, 0.8302, 0.0139], ["N", 0.5009, 0.3314, 0.0132], ["N", 0.6631, 0.6657, 0.0137], ["N", 0.827, 0.9922, 0.0125], ["N", 0.6689, 0.1656, 0.0133], ["N", 0.8299, 0.5043, 0.0107], ["N", 0.0033, 0.8342, 0.0132], ["N", 0.9955, 0.3331, 0.0127], ["Ga", 0.164, 0.6656, 0.0535], ["Ga", 0.3318, 0.9996, 0.0537], ["Ga", 0.1674, 0.1667, 0.0543], ["Ga", 0.333, 0.4996, 0.0547], ["Ga", 0.4995, 0.8328, 0.0545], ["Ga", 0.5006, 0.333, 0.0538], ["Ga", 0.6673, 0.6665, 0.0538], ["Ga", 0.8324, 0.9994, 0.0536], ["Ga", 0.668, 0.1675, 0.0539], ["Ga", 0.8337, 0.5014, 0.0523], ["Ga", 0.0003, 0.8324, 0.0534], ["Ga", 0.9989, 0.3343, 0.0532], ["N", 0.0, 0.5, 0.0671], ["N", 0.1667, 0.8333, 0.0671], ["N", 0.0, 0.0, 0.0671], ["N", 0.1667, 0.3333, 0.0671], ["N", 0.3333, 0.6667, 0.0671], ["N", 0.3333, 0.1667, 0.0671], ["N", 0.5, 0.5, 0.0671], ["N", 0.6667, 0.8333, 0.0671], ["N", 0.5, 0.0, 0.0671], ["N", 0.6667, 0.3333, 0.0671], ["N", 0.8333, 0.6667, 0.0671], ["N", 0.8333, 0.1667, 0.0671], ["Ga", 0.0, 0.5, 0.1077], ["Ga", 0.1667, 0.8333, 0.1077], ["Ga", 0.0, 0.0, 0.1077], ["Ga", 0.1667, 0.3333, 0.1077], ["Ga", 0.3333, 0.6667, 0.1077], ["Ga", 0.3333, 0.1667, 0.1077], ["Ga", 0.5, 0.5, 0.1077], ["Ga", 0.6667, 0.8333, 0.1077], ["Ga", 0.5, 0.0, 0.1077], ["Ga", 0.6667, 0.3333, 0.1077], ["Ga", 0.8333, 0.6667, 0.1077], ["Ga", 0.8333, 0.1667, 0.1077], ["N", 0.1667, 0.6667, 0.1209], ["N", 0.3333, 1.0, 0.1209], ["N", 0.1667, 0.1667, 0.1209], ["N", 0.3333, 0.5, 0.1209], ["N", 0.5, 0.8333, 0.1209], ["N", 0.5, 0.3333, 0.1209], ["N", 0.6667, 0.6667, 0.1209], ["N", 0.8333, 1.0, 0.1209], ["N", 0.6667, 0.1667, 0.1209], ["N", 0.8333, 0.5, 0.1209], ["N", 0.0, 0.8333, 0.1209], ["N", 1.0, 0.3333, 0.1209], ["Ga", 0.1667, 0.6667, 0.1615], ["Ga", 0.3333, 1.0, 0.1615], ["Ga", 0.1667, 0.1667, 0.1615], ["Ga", 0.3333, 0.5, 0.1615], ["Ga", 0.5, 0.8333, 0.1615], ["Ga", 0.5, 0.3333, 0.1615], ["Ga", 0.6667, 0.6667, 0.1615], ["Ga", 0.8333, 1.0, 0.1615], ["Ga", 0.6667, 0.1667, 0.1615], ["Ga", 0.8333, 0.5, 0.1615], ["Ga", 0.0, 0.8333, 0.1615], ["Ga", 1.0, 0.3333, 0.1615], ["N", 0.0, 0.5, 0.1748], ["N", 0.1667, 0.8333, 0.1748], ["N", 0.0, 0.0, 0.1748], ["N", 0.1667, 0.3333, 0.1748], ["N", 0.3333, 0.6667, 0.1748], ["N", 0.3333, 0.1667, 0.1748], ["N", 0.5, 0.5, 0.1748], ["N", 0.6667, 0.8333, 0.1748], ["N", 0.5, 0.0, 0.1748], ["N", 0.6667, 0.3333, 0.1748], ["N", 0.8333, 0.6667, 0.1748], ["N", 0.8333, 0.1667, 0.1748], ["Ga", 0.0, 0.5, 0.2153], ["Ga", 0.1667, 0.8333, 0.2153], ["Ga", 0.0, 0.0, 0.2153], ["Ga", 0.1667, 0.3333, 0.2153], ["Ga", 0.3333, 0.6667, 0.2153], ["Ga", 0.3333, 0.1667, 0.2153], ["Ga", 0.5, 0.5, 0.2153], ["Ga", 0.6667, 0.8333, 0.2153], ["Ga", 0.5, 0.0, 0.2153], ["Ga", 0.6667, 0.3333, 0.2153], ["Ga", 0.8333, 0.6667, 0.2153], ["Ga", 0.8333, 0.1667, 0.2153], ["N", 0.1667, 0.6667, 0.2286], ["N", 0.3333, 1.0, 0.2286], ["N", 0.1667, 0.1667, 0.2286], ["N", 0.3333, 0.5, 0.2286], ["N", 0.5, 0.8333, 0.2286], ["N", 0.5, 0.3333, 0.2286], ["N", 0.6667, 0.6667, 0.2286], ["N", 0.8333, 1.0, 0.2286], ["N", 0.6667, 0.1667, 0.2286], ["N", 0.8333, 0.5, 0.2286], ["N", 0.0, 0.8333, 0.2286], ["N", 1.0, 0.3333, 0.2286], ["H", 0.3333, 1.0, 0.2498], ["H", 0.1667, 0.1667, 0.2498], ["H", 0.3333, 0.5, 0.2498], ["H", 0.5, 0.8333, 0.2498], ["H", 0.6667, 0.6667, 0.2498], ["H", 0.6667, 0.1667, 0.2498], ["H", 0.8333, 0.5, 0.2498], ["H", 0.0, 0.8333, 0.2498], ["H", 1.0, 0.3333, 0.2498], ["N", 0.8649, 0.0023, 0.6651], ["Mg", 0.8659, 0.8751, 0.7469], ["Mg", 0.8097, 0.2738, 0.8242], ["N", 0.6982, 0.6757, 0.6696], ["Al", 0.1575, 0.7183, 0.799], ["O", 0.3327, 0.1802, 0.6494], ["N", 0.0015, 0.8362, 0.6681], ["Mg", 0.4007, 0.8338, 0.8424], ["O", 0.4061, 0.2387, 0.8184], ["Mg", 0.3996, 0.4785, 0.7602], ["O", 0.6142, 0.816, 0.9594], ["Al", 0.8317, 0.3007, 0.9466], ["Mg", 0.1578, 0.9976, 0.6378], ["Mg", 0.0333, 0.8717, 0.9456], ["Mg", 0.0865, 0.4494, 0.7516], ["Mg", 0.0147, 0.0021, 0.6926], ["Mg", 0.66, 0.9996, 0.6445], ["O", 0.6652, 0.1921, 0.6657], ["N", 0.0563, 0.7594, 0.8225], ["Al", 0.0214, 0.9882, 0.8918], ["O", 0.7576, 0.9124, 0.8298], ["Mg", 0.6797, 0.6012, 0.7541], ["Mg", 0.6689, 0.5258, 0.6362], ["O", 0.3188, 0.6677, 0.964], ["O", 0.8421, 0.8637, 0.8794], ["Mg", 0.5113, 0.9812, 0.8935], ["Al", 0.8301, 0.828, 0.6455], ["N", 0.2051, 0.6985, 0.664], ["Mg", 0.0506, 0.5833, 0.6943], ["Al", 0.7307, 0.4559, 0.8479], ["O", 0.4186, 0.8234, 0.7203], ["Mg", 0.7013, 0.3241, 0.6964], ["O", 0.4882, 0.9918, 0.963], ["O", 0.3905, 0.1198, 0.7591], ["Mg", 0.6975, 0.7189, 0.812], ["O", 0.8357, 0.1532, 0.7948], ["Mg", 0.9329, 0.1078, 0.8336], ["Mg", 0.1644, 0.4949, 0.8443], ["N", 0.0616, 0.9972, 0.7349], ["O", 0.165, 0.3218, 0.9628], ["Mg", 0.2462, 0.2269, 0.8386], ["O", 0.8819, 0.5607, 0.8684], ["Mg", 0.4361, 0.9846, 0.7803], ["O", 0.4827, 0.5021, 0.9643], ["O", 0.5262, 0.3426, 0.7066], ["Mg", 0.6384, 0.6205, 0.9428], ["Al", 0.3196, 0.8202, 0.6336], ["O", 0.2785, 0.4082, 0.8535], ["Mg", 0.0719, 0.7331, 0.8642], ["Mg", 0.0159, 0.6885, 0.6388], ["Al", 0.4897, 0.1447, 0.9491], ["Mg", 0.6631, 0.9762, 0.8045], ["Mg", 0.5106, 0.0187, 0.7064], ["O", 0.6619, 0.3474, 0.6207], ["O", 0.117, 0.3209, 0.6471], ["O", 0.0265, 0.5827, 0.7727], ["Mg", 0.786, 0.1328, 0.7451], ["N", 0.6519, 0.1932, 0.7302], ["O", 0.2416, 0.8467, 0.771], ["Al", 0.4593, 0.8236, 0.9513], ["O", 0.6643, 0.2855, 0.9597], ["O", 0.2862, 0.5815, 0.7617], ["O", 0.1804, 0.2158, 0.6992], ["Mg", 0.199, 0.78, 0.9232], ["O", 0.3782, 0.9725, 0.8647], ["N", 0.8359, 0.7258, 0.9586], ["O", 0.2747, 0.455, 0.915], ["O", 0.6938, 0.8378, 0.6213], ["Mg", 0.4695, 0.5599, 0.8443], ["Mg", 0.0066, 0.8956, 0.8073], ["N", 0.5005, 0.7396, 0.8634], ["Mg", 0.8132, 0.3277, 0.6386], ["Mg", 0.179, 0.3822, 0.6883], ["O", 0.7368, 0.9341, 0.7309], ["O", 0.9964, 0.2376, 0.745], ["Mg", 0.3469, 0.6379, 0.8931], ["O", 0.1132, 0.7444, 0.7202], ["Al", 0.6871, 0.8692, 0.8656], ["O", 0.3321, 0.0202, 0.7005], ["O", 0.3691, 0.5156, 0.6743], ["O", 0.1307, 0.4895, 0.712], ["N", 0.0916, 0.1062, 0.8103], ["Mg", 0.3476, 0.1954, 0.6908], ["O", 0.6411, 0.285, 0.8611], ["Mg", 0.8872, 0.6036, 0.8025], ["O", 0.3951, 0.8126, 0.9173], ["Mg", 0.7627, 0.6508, 0.8812], ["O", 0.761, 0.4137, 0.8135], ["N", 0.0051, 0.1306, 0.9104], ["O", 0.6915, 0.0134, 0.8819], ["O", 0.3358, 0.6722, 0.6187], ["O", 0.8209, 0.3112, 0.9099], ["Al", 0.1241, 0.1835, 0.7347], ["N", 0.1795, 0.8482, 0.6191], ["N", 0.8492, 0.152, 0.9586], ["N", 0.9777, 0.4809, 0.9553], ["O", 0.858, 0.5184, 0.6791], ["Al", 0.8497, 0.6787, 0.6878], ["N", 0.9623, 0.2969, 0.8538], ["O", 0.5316, 0.0311, 0.816], ["O", 0.5341, 0.6138, 0.7318], ["O", 0.4798, 0.1318, 0.9128], ["Mg", 0.5095, 0.1664, 0.6404], ["N", 0.4958, 0.5804, 0.7969], ["Mg", 0.5357, 0.5316, 0.6968], ["O", 0.0317, 0.0514, 0.6185], ["O", 0.3631, 0.1881, 0.9604], ["N", 0.2694, 0.6678, 0.8174], ["Mg", 0.5185, 0.6761, 0.6426], ["Mg", 0.1712, 0.3, 0.8874], ["O", 0.0092, 0.0216, 0.9627], ["Mg", 0.0246, 0.1919, 0.7831], ["Mg", 0.1762, 0.4945, 0.9463], ["Al", 0.5405, 0.2641, 0.7428], ["Al", 0.9681, 0.1431, 0.6402], ["Mg", 0.2823, 0.1709, 0.7858], ["Mg", 0.29, 0.0408, 0.8903], ["Mg", 0.3436, 0.3567, 0.9438], ["Mg", 0.485, 0.1406, 0.84], ["Mg", 0.3633, 0.696, 0.6881], ["Mg", 0.7027, 0.8663, 0.6912], ["N", 0.659, 0.568, 0.8415], ["N", 0.0974, 0.8734, 0.9029], ["Mg", 0.1667, 0.5269, 0.6387], ["Mg", 0.5589, 0.4249, 0.8054], ["Mg", 0.978, 0.7082, 0.7498], ["N", 0.8429, 0.7442, 0.7799], ["O", 0.9882, 0.4965, 0.6214], ["O", 0.2433, 0.2874, 0.7603], ["Mg", 0.1833, 0.8482, 0.6858], ["Mg", 0.8069, 0.9364, 0.9506], ["Mg", 0.231, 0.9663, 0.7384], ["Mg", 0.8443, 0.561, 0.9397], ["N", 0.4861, 0.9853, 0.6235], ["Mg", 0.3268, 0.359, 0.6436], ["Mg", 0.2517, 0.7205, 0.7427], ["Mg", 0.9562, 0.4473, 0.8824], ["O", 0.1546, 0.6096, 0.8806], ["O", 0.1835, 0.1243, 0.8737], ["O", 0.1709, 0.8328, 0.9602], ["O", 0.571, 0.4062, 0.764], ["Mg", 0.8609, 0.1734, 0.8912], ["Al", 0.0206, 0.1749, 0.9471], ["Mg", 0.6437, 0.3248, 0.901], ["N", 0.4863, 0.4984, 0.6214], ["Mg", 0.545, 0.7898, 0.7428], ["O", 0.8259, 0.6833, 0.7238], ["O", 0.8428, 0.1734, 0.6214], ["N", 0.679, 0.5156, 0.9133], ["Al", 0.3914, 0.665, 0.7927], ["O", 0.8442, 0.6901, 0.6204], ["O", 0.5139, 0.8446, 0.779], ["O", 0.5389, 0.8346, 0.6693]]}, "structure_after_r2scan": {"lattice_angstrom": [[9.567, 5.524, 0.0], [-9.567, 5.524, 0.0], [0.0, 0.0, 48.243]], "sites_fractional": [["Ga", 0.0014, 0.5061, 0.5829], ["Ga", 0.1702, 0.8392, 0.582], ["Ga", 0.0025, 0.0054, 0.5815], ["Ga", 0.1704, 0.339, 0.5748], ["Ga", 0.3381, 0.6721, 0.5807], ["Ga", 0.3396, 0.1693, 0.5743], ["Ga", 0.5009, 0.5036, 0.5843], ["Ga", 0.6714, 0.8341, 0.5837], ["Ga", 0.5011, 0.9997, 0.5856], ["Ga", 0.6688, 0.3389, 0.5825], ["Ga", 0.8372, 0.6755, 0.5821], ["Ga", 0.8333, 0.1673, 0.5829], ["N", 0.1678, 0.6682, 0.5681], ["N", 0.3394, 0.0033, 0.5672], ["N", 0.171, 0.1711, 0.5674], ["N", 0.3364, 0.5046, 0.5675], ["N", 0.5068, 0.8376, 0.5689], ["N", 0.504, 0.3384, 0.5679], ["N", 0.6685, 0.6687, 0.5685], ["N", 0.8359, 0.0041, 0.5689], ["N", 0.6686, 0.1701, 0.5699], ["N", 0.8359, 0.5057, 0.5691], ["N", 0.0028, 0.8407, 0.5681], ["N", 0.0003, 0.3361, 0.5691], ["Ga", 0.1666, 0.6665, 0.5281], ["Ga", 0.3345, 0.9981, 0.5271], ["Ga", 0.1657, 0.1655, 0.5261], ["Ga", 0.3361, 0.5029, 0.527], ["Ga", 0.5021, 0.8349, 0.5286], ["Ga", 0.5029, 0.3364, 0.5273], ["Ga", 0.6673, 0.6677, 0.5285], ["Ga", 0.8324, 0.9997, 0.5283], ["Ga", 0.6657, 0.1663, 0.529], ["Ga", 0.8337, 0.5013, 0.5284], ["Ga", 1.0, 0.8335, 0.528], ["Ga", 0.9976, 0.3337, 0.5275], ["N", 0.0, 0.5, 0.5145], ["N", 0.1667, 0.8333, 0.5145], ["N", 0.0, 0.0, 0.5145], ["N", 0.1667, 0.3333, 0.5145], ["N", 0.3333, 0.6667, 0.5145], ["N", 0.3333, 0.1667, 0.5145], ["N", 0.5, 0.5, 0.5145], ["N", 0.6667, 0.8333, 0.5145], ["N", 0.5, 0.0, 0.5145], ["N", 0.6667, 0.3333, 0.5145], ["N", 0.8333, 0.6667, 0.5145], ["N", 0.8333, 0.1667, 0.5145], ["Ga", 0.0, 0.5, 0.4739], ["Ga", 0.1667, 0.8333, 0.4739], ["Ga", 0.0, 0.0, 0.4739], ["Ga", 0.1667, 0.3333, 0.4739], ["Ga", 0.3333, 0.6667, 0.4739], ["Ga", 0.3333, 0.1667, 0.4739], ["Ga", 0.5, 0.5, 0.4739], ["Ga", 0.6667, 0.8333, 0.4739], ["Ga", 0.5, 0.0, 0.4739], ["Ga", 0.6667, 0.3333, 0.4739], ["Ga", 0.8333, 0.6667, 0.4739], ["Ga", 0.8333, 0.1667, 0.4739], ["N", 0.1667, 0.6667, 0.4606], ["N", 0.3333, 1.0, 0.4606], ["N", 0.1667, 0.1667, 0.4606], ["N", 0.3333, 0.5, 0.4606], ["N", 0.5, 0.8333, 0.4606], ["N", 0.5, 0.3333, 0.4606], ["N", 0.6667, 0.6667, 0.4606], ["N", 0.8333, 1.0, 0.4606], ["N", 0.6667, 0.1667, 0.4606], ["N", 0.8333, 0.5, 0.4606], ["N", 0.0, 0.8333, 0.4606], ["N", 1.0, 0.3333, 0.4606], ["Ga", 0.1667, 0.6667, 0.4201], ["Ga", 0.3333, 1.0, 0.4201], ["Ga", 0.1667, 0.1667, 0.4201], ["Ga", 0.3333, 0.5, 0.4201], ["Ga", 0.5, 0.8333, 0.4201], ["Ga", 0.5, 0.3333, 0.4201], ["Ga", 0.6667, 0.6667, 0.4201], ["Ga", 0.8333, 1.0, 0.4201], ["Ga", 0.6667, 0.1667, 0.4201], ["Ga", 0.8333, 0.5, 0.4201], ["Ga", 0.0, 0.8333, 0.4201], ["Ga", 1.0, 0.3333, 0.4201], ["N", 0.0, 0.5, 0.4068], ["N", 0.1667, 0.8333, 0.4068], ["N", 0.0, 0.0, 0.4068], ["N", 0.1667, 0.3333, 0.4068], ["N", 0.3333, 0.6667, 0.4068], ["N", 0.3333, 0.1667, 0.4068], ["N", 0.5, 0.5, 0.4068], ["N", 0.6667, 0.8333, 0.4068], ["N", 0.5, 0.0, 0.4068], ["N", 0.6667, 0.3333, 0.4068], ["N", 0.8333, 0.6667, 0.4068], ["N", 0.8333, 0.1667, 0.4068], ["Ga", 0.0, 0.5, 0.3662], ["Ga", 0.1667, 0.8333, 0.3662], ["Ga", 0.0, 0.0, 0.3662], ["Ga", 0.1667, 0.3333, 0.3662], ["Ga", 0.3333, 0.6667, 0.3662], ["Ga", 0.3333, 0.1667, 0.3662], ["Ga", 0.5, 0.5, 0.3662], ["Ga", 0.6667, 0.8333, 0.3662], ["Ga", 0.5, 0.0, 0.3662], ["Ga", 0.6667, 0.3333, 0.3662], ["Ga", 0.8333, 0.6667, 0.3662], ["Ga", 0.8333, 0.1667, 0.3662], ["N", 0.1667, 0.6667, 0.353], ["N", 0.3333, 1.0, 0.353], ["N", 0.1667, 0.1667, 0.353], ["N", 0.3333, 0.5, 0.353], ["N", 0.5, 0.8333, 0.353], ["N", 0.5, 0.3333, 0.353], ["N", 0.6667, 0.6667, 0.353], ["N", 0.8333, 1.0, 0.353], ["N", 0.6667, 0.1667, 0.353], ["N", 0.8333, 0.5, 0.353], ["N", 0.0, 0.8333, 0.353], ["N", 1.0, 0.3333, 0.353], ["H", 0.3333, 1.0, 0.3318], ["H", 0.1667, 0.1667, 0.3318], ["H", 0.3333, 0.5, 0.3318], ["H", 0.5, 0.8333, 0.3318], ["H", 0.6667, 0.6667, 0.3318], ["H", 0.6667, 0.1667, 0.3318], ["H", 0.8333, 0.5, 0.3318], ["H", 0.0, 0.8333, 0.3318], ["H", 1.0, 0.3333, 0.3318], ["Ga", 0.9941, 0.4964, 0.9958], ["Ga", 0.1654, 0.8278, 0.9989], ["Ga", 0.9992, 0.9937, 0.0016], ["Ga", 0.1625, 0.3256, 0.0024], ["Ga", 0.3239, 0.6563, 0.0027], ["Ga", 0.3327, 0.1648, 0.9995], ["Ga", 0.4968, 0.4975, 0.0013], ["Ga", 0.6613, 0.8262, 0.998], ["Ga", 0.4976, 0.996, 0.0023], ["Ga", 0.6659, 0.3273, 0.9999], ["Ga", 0.8314, 0.6693, 0.9976], ["Ga", 0.8324, 0.1574, 0.9983], ["N", 0.1581, 0.6593, 0.0134], ["N", 0.3314, 0.9978, 0.0132], ["N", 0.1675, 0.162, 0.0141], ["N", 0.3274, 0.4926, 0.0148], ["N", 0.4965, 0.8274, 0.0129], ["N", 0.501, 0.33, 0.0132], ["N", 0.6632, 0.6658, 0.0134], ["N", 0.8279, 0.9907, 0.0128], ["N", 0.6672, 0.1616, 0.0133], ["N", 0.8297, 0.4971, 0.0117], ["N", 0.001, 0.8297, 0.0138], ["N", 0.9957, 0.3293, 0.0127], ["Ga", 0.1638, 0.6653, 0.0535], ["Ga", 0.332, 0.9996, 0.0536], ["Ga", 0.1673, 0.1661, 0.0542], ["Ga", 0.3327, 0.4989, 0.0546], ["Ga", 0.5005, 0.8325, 0.0538], ["Ga", 0.5006, 0.3329, 0.0536], ["Ga", 0.6673, 0.6675, 0.0534], ["Ga", 0.8321, 0.9987, 0.0534], ["Ga", 0.6677, 0.1668, 0.0537], ["Ga", 0.8336, 0.5003, 0.0526], ["Ga", 0.0, 0.8322, 0.0536], ["Ga", 0.999, 0.3338, 0.0531], ["N", 0.0, 0.5, 0.0671], ["N", 0.1667, 0.8333, 0.0671], ["N", 0.0, 0.0, 0.0671], ["N", 0.1667, 0.3333, 0.0671], ["N", 0.3333, 0.6667, 0.0671], ["N", 0.3333, 0.1667, 0.0671], ["N", 0.5, 0.5, 0.0671], ["N", 0.6667, 0.8333, 0.0671], ["N", 0.5, 0.0, 0.0671], ["N", 0.6667, 0.3333, 0.0671], ["N", 0.8333, 0.6667, 0.0671], ["N", 0.8333, 0.1667, 0.0671], ["Ga", 0.0, 0.5, 0.1077], ["Ga", 0.1667, 0.8333, 0.1077], ["Ga", 0.0, 0.0, 0.1077], ["Ga", 0.1667, 0.3333, 0.1077], ["Ga", 0.3333, 0.6667, 0.1077], ["Ga", 0.3333, 0.1667, 0.1077], ["Ga", 0.5, 0.5, 0.1077], ["Ga", 0.6667, 0.8333, 0.1077], ["Ga", 0.5, 0.0, 0.1077], ["Ga", 0.6667, 0.3333, 0.1077], ["Ga", 0.8333, 0.6667, 0.1077], ["Ga", 0.8333, 0.1667, 0.1077], ["N", 0.1667, 0.6667, 0.1209], ["N", 0.3333, 1.0, 0.1209], ["N", 0.1667, 0.1667, 0.1209], ["N", 0.3333, 0.5, 0.1209], ["N", 0.5, 0.8333, 0.1209], ["N", 0.5, 0.3333, 0.1209], ["N", 0.6667, 0.6667, 0.1209], ["N", 0.8333, 1.0, 0.1209], ["N", 0.6667, 0.1667, 0.1209], ["N", 0.8333, 0.5, 0.1209], ["N", 0.0, 0.8333, 0.1209], ["N", 1.0, 0.3333, 0.1209], ["Ga", 0.1667, 0.6667, 0.1615], ["Ga", 0.3333, 1.0, 0.1615], ["Ga", 0.1667, 0.1667, 0.1615], ["Ga", 0.3333, 0.5, 0.1615], ["Ga", 0.5, 0.8333, 0.1615], ["Ga", 0.5, 0.3333, 0.1615], ["Ga", 0.6667, 0.6667, 0.1615], ["Ga", 0.8333, 1.0, 0.1615], ["Ga", 0.6667, 0.1667, 0.1615], ["Ga", 0.8333, 0.5, 0.1615], ["Ga", 0.0, 0.8333, 0.1615], ["Ga", 1.0, 0.3333, 0.1615], ["N", 0.0, 0.5, 0.1748], ["N", 0.1667, 0.8333, 0.1748], ["N", 0.0, 0.0, 0.1748], ["N", 0.1667, 0.3333, 0.1748], ["N", 0.3333, 0.6667, 0.1748], ["N", 0.3333, 0.1667, 0.1748], ["N", 0.5, 0.5, 0.1748], ["N", 0.6667, 0.8333, 0.1748], ["N", 0.5, 0.0, 0.1748], ["N", 0.6667, 0.3333, 0.1748], ["N", 0.8333, 0.6667, 0.1748], ["N", 0.8333, 0.1667, 0.1748], ["Ga", 0.0, 0.5, 0.2153], ["Ga", 0.1667, 0.8333, 0.2153], ["Ga", 0.0, 0.0, 0.2153], ["Ga", 0.1667, 0.3333, 0.2153], ["Ga", 0.3333, 0.6667, 0.2153], ["Ga", 0.3333, 0.1667, 0.2153], ["Ga", 0.5, 0.5, 0.2153], ["Ga", 0.6667, 0.8333, 0.2153], ["Ga", 0.5, 0.0, 0.2153], ["Ga", 0.6667, 0.3333, 0.2153], ["Ga", 0.8333, 0.6667, 0.2153], ["Ga", 0.8333, 0.1667, 0.2153], ["N", 0.1667, 0.6667, 0.2286], ["N", 0.3333, 1.0, 0.2286], ["N", 0.1667, 0.1667, 0.2286], ["N", 0.3333, 0.5, 0.2286], ["N", 0.5, 0.8333, 0.2286], ["N", 0.5, 0.3333, 0.2286], ["N", 0.6667, 0.6667, 0.2286], ["N", 0.8333, 1.0, 0.2286], ["N", 0.6667, 0.1667, 0.2286], ["N", 0.8333, 0.5, 0.2286], ["N", 0.0, 0.8333, 0.2286], ["N", 1.0, 0.3333, 0.2286], ["H", 0.3333, 1.0, 0.2498], ["H", 0.1667, 0.1667, 0.2498], ["H", 0.3333, 0.5, 0.2498], ["H", 0.5, 0.8333, 0.2498], ["H", 0.6667, 0.6667, 0.2498], ["H", 0.6667, 0.1667, 0.2498], ["H", 0.8333, 0.5, 0.2498], ["H", 0.0, 0.8333, 0.2498], ["H", 1.0, 0.3333, 0.2498], ["N", 0.8663, 0.0022, 0.666], ["Mg", 0.8657, 0.8731, 0.7484], ["Mg", 0.7729, 0.2415, 0.8231], ["N", 0.6989, 0.6747, 0.6702], ["Al", 0.1547, 0.7093, 0.7997], ["O", 0.3351, 0.1804, 0.6498], ["N", 0.0016, 0.8349, 0.6688], ["Mg", 0.3697, 0.7934, 0.8468], ["O", 0.3996, 0.2267, 0.8197], ["Mg", 0.4007, 0.4701, 0.7612], ["O", 0.6173, 0.82, 0.9562], ["Al", 0.8333, 0.2954, 0.9464], ["Mg", 0.1587, 0.9979, 0.6383], ["Mg", 0.0127, 0.8513, 0.9468], ["Mg", 0.0863, 0.4457, 0.7513], ["Mg", 0.0152, 0.0002, 0.6933], ["Mg", 0.6622, 0.0001, 0.6453], ["O", 0.6699, 0.1937, 0.6661], ["N", 0.051, 0.7462, 0.8235], ["Al", 0.0086, 0.97, 0.8932], ["O", 0.7481, 0.907, 0.8341], ["Mg", 0.6812, 0.5944, 0.7542], ["Mg", 0.6713, 0.5263, 0.6366], ["O", 0.3144, 0.658, 0.9645], ["O", 0.8249, 0.8406, 0.8836], ["Mg", 0.4973, 0.9632, 0.8947], ["Al", 0.8319, 0.8285, 0.6462], ["N", 0.2077, 0.7003, 0.6645], ["Mg", 0.0533, 0.5842, 0.6947], ["Al", 0.7259, 0.4441, 0.8479], ["O", 0.4206, 0.821, 0.7215], ["Mg", 0.7037, 0.3207, 0.6974], ["O", 0.4855, 0.9851, 0.9627], ["O", 0.3917, 0.1145, 0.7597], ["Mg", 0.6928, 0.7059, 0.8139], ["O", 0.8338, 0.1337, 0.7934], ["Mg", 0.9259, 0.0989, 0.832], ["Mg", 0.1495, 0.4726, 0.8435], ["N", 0.0618, 0.9927, 0.7357], ["O", 0.1614, 0.3083, 0.9631], ["Mg", 0.2373, 0.2111, 0.8398], ["O", 0.8704, 0.5467, 0.8701], ["Mg", 0.4425, 0.9847, 0.7812], ["O", 0.4787, 0.5059, 0.9646], ["O", 0.5292, 0.3403, 0.7072], ["Mg", 0.6384, 0.6238, 0.9433], ["Al", 0.3204, 0.8194, 0.6339], ["O", 0.2668, 0.3919, 0.8546], ["Mg", 0.0573, 0.7181, 0.8652], ["Mg", 0.017, 0.6886, 0.6393], ["Al", 0.489, 0.1399, 0.949], ["Mg", 0.6598, 0.9614, 0.8052], ["Mg", 0.5131, 0.0168, 0.7083], ["O", 0.6652, 0.3484, 0.6211], ["O", 0.118, 0.3196, 0.6477], ["O", 0.0263, 0.5788, 0.7725], ["Mg", 0.7886, 0.1291, 0.7477], ["N", 0.6551, 0.1909, 0.7317], ["O", 0.2446, 0.8431, 0.7728], ["Al", 0.451, 0.8134, 0.9511], ["O", 0.6655, 0.2815, 0.9597], ["O", 0.2865, 0.5745, 0.7616], ["O", 0.184, 0.2145, 0.7001], ["Mg", 0.1835, 0.7657, 0.9258], ["O", 0.3746, 0.9587, 0.8644], ["N", 0.8289, 0.694, 0.9599], ["O", 0.2628, 0.4389, 0.9155], ["O", 0.6963, 0.8386, 0.6219], ["Mg", 0.4587, 0.5468, 0.845], ["Mg", 0.006, 0.8845, 0.8074], ["N", 0.4913, 0.7263, 0.8664], ["Mg", 0.8171, 0.3312, 0.6396], ["Mg", 0.1809, 0.38, 0.689], ["O", 0.7355, 0.9292, 0.7322], ["O", 0.9996, 0.2352, 0.7453], ["Mg", 0.3337, 0.6185, 0.8944], ["O", 0.1181, 0.7455, 0.721], ["Al", 0.6771, 0.8525, 0.8693], ["O", 0.3363, 0.0194, 0.7011], ["O", 0.371, 0.515, 0.6748], ["O", 0.1304, 0.4874, 0.7119], ["N", 0.0869, 0.0939, 0.8108], ["Mg", 0.3507, 0.194, 0.6914], ["O", 0.6387, 0.271, 0.8609], ["Mg", 0.885, 0.5915, 0.8017], ["O", 0.3765, 0.7969, 0.9179], ["Mg", 0.7452, 0.6284, 0.8827], ["O", 0.7552, 0.4046, 0.8135], ["N", 0.9819, 0.1091, 0.9112], ["O", 0.6838, 0.9836, 0.894], ["O", 0.3362, 0.6721, 0.619], ["O", 0.8155, 0.301, 0.9099], ["Al", 0.1254, 0.1795, 0.7354], ["N", 0.1813, 0.8492, 0.6196], ["N", 0.8471, 0.1475, 0.9589], ["N", 0.9765, 0.474, 0.9556], ["O", 0.8608, 0.5171, 0.679], ["Al", 0.8497, 0.6758, 0.688], ["N", 0.9435, 0.2775, 0.8528], ["O", 0.5612, 0.057, 0.8148], ["O", 0.5352, 0.609, 0.7329], ["O", 0.4726, 0.1185, 0.9128], ["Mg", 0.513, 0.1673, 0.641], ["N", 0.4899, 0.57, 0.7988], ["Mg", 0.5376, 0.5301, 0.6975], ["O", 0.0312, 0.0499, 0.6191], ["O", 0.3679, 0.1876, 0.9609], ["N", 0.2595, 0.6484, 0.8177], ["Mg", 0.5222, 0.6764, 0.6436], ["Mg", 0.1617, 0.2824, 0.8887], ["O", 0.0143, 0.0117, 0.9636], ["Mg", 0.0321, 0.1907, 0.7834], ["Mg", 0.1702, 0.4803, 0.9472], ["Al", 0.5415, 0.2597, 0.7438], ["Al", 0.9685, 0.142, 0.6408], ["Mg", 0.2796, 0.16, 0.7868], ["Mg", 0.2788, 0.0224, 0.8906], ["Mg", 0.3501, 0.3545, 0.9434], ["Mg", 0.4787, 0.1277, 0.8403], ["Mg", 0.3651, 0.6971, 0.6888], ["Mg", 0.7044, 0.8665, 0.6923], ["N", 0.6485, 0.5526, 0.8432], ["N", 0.086, 0.8567, 0.9037], ["Mg", 0.1688, 0.5276, 0.6394], ["Mg", 0.552, 0.4145, 0.8065], ["Mg", 0.979, 0.7052, 0.7499], ["N", 0.839, 0.7367, 0.7809], ["O", 0.9915, 0.4982, 0.6218], ["O", 0.241, 0.279, 0.7619], ["Mg", 0.1853, 0.8494, 0.6864], ["Mg", 0.7631, 0.9728, 0.9321], ["Mg", 0.2316, 0.9619, 0.739], ["Mg", 0.8215, 0.5321, 0.9407], ["N", 0.4875, 0.9851, 0.6241], ["Mg", 0.3285, 0.359, 0.644], ["Mg", 0.2532, 0.7175, 0.7438], ["Mg", 0.9493, 0.4351, 0.8816], ["O", 0.1484, 0.5946, 0.8785], ["O", 0.1726, 0.1097, 0.8755], ["O", 0.165, 0.8305, 0.9614], ["O", 0.567, 0.4001, 0.7648], ["Mg", 0.8512, 0.165, 0.8888], ["Al", 0.0144, 0.1552, 0.9484], ["Mg", 0.6332, 0.3112, 0.9004], ["N", 0.4882, 0.4985, 0.6219], ["Mg", 0.5442, 0.7836, 0.7442], ["O", 0.8268, 0.676, 0.724], ["O", 0.8446, 0.1743, 0.622], ["N", 0.6551, 0.4938, 0.9147], ["Al", 0.3861, 0.6538, 0.7932], ["O", 0.8459, 0.6907, 0.6209], ["O", 0.5081, 0.8353, 0.7807], ["O", 0.5417, 0.8343, 0.6701]]}, "definitions": "The barrier for holes is the channel's valence edge less the insulator's, and that for electrons is the insulator's conduction edge less the channel's. By our own rule, the glass's valence edge passes over one filled level for every 20 anions, which in oxides usually puts it 0.2 to 0.7 eV under the highest, and with nitrogen can put it further. Its conduction edge passes over up to as many empty levels that are spread over fewer than ten atoms.", "run_times": ["r²SCAN and HSE06 on the channel's crystal (4 atoms): 11 s on 16 vCPUs (Intel Xeon).", "melt, quench and vibrations of the glass with PET-MAD, 6 runs (137 atoms): 3,003 to 3,242 s each on 4 vCPUs (AMD EPYC).", "r²SCAN relaxation of the glass in the DFT code, 6 runs (137 atoms): 147 to 644 s each on 16 vCPUs (Intel Xeon).", "levels of the glass in the DFT code, once with HSE06 and twice with dielectric-dependent PBE0, 6 runs (137 atoms): 400 to 563 s each on 16 vCPUs (Intel Xeon).", "melt and quench of the insulator on the channel with PET-MAD, 10 runs (321 atoms): 620 to 3,644 s each on 16 vCPUs (AMD EPYC, Intel Xeon).", "r²SCAN relaxation of the stack in the DFT code, 10 runs (411 atoms): 409 to 1,240 s each on 16 vCPUs (Intel Xeon)."]}